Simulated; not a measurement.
{"formula": "Mg3PuN4", "space_group": "P2/c", "property": "magnetic ground state among collinear orders", "method": {"name": "r²SCAN", "program": "dft", "known_error": "On compounds of Ce, Yb and the actinides in our tests, it told rightly whether a magnet has a net moment or is an antiferromagnet in 29 of 41, and gave moments to 30 of 43 that have no magnetic order."}, "notes": ["The moments are spins alone, and a site's is that within a sphere whose radius is about 0.4 of its atom's shortest bond.", "A label such as N1 counts that element's sites, in the structure's order.", "The values with spin–orbit coupling rest on a further run, with no atom moved and the spins started along c. All the others leave it out. A small change in an actinide's spin doesn't show that the coupling matters little.", "A partly filled 5f shell has several states in r²SCAN, and a calculation can end in one that is up to 0.1 eV per atom above the lowest, with another gap and another ranking of the magnetic orders.", "The moments on plutonium are the spins alone, without the orbital moment, which opposes the spin and is usually as large or larger. The real moments on plutonium, and their order, may be quite different, or they may vanish.", "r²SCAN puts the filled 5f levels of plutonium too high and the empty ones too low, so the real gap may be much wider than r²SCAN's."], "caution": "Some of these results are doubtful; see the notes after them.", "structure": {"cell": {"a": 5.541, "b": 6.256, "c": 5.667, "beta": 112.6}, "sites": [["Mg", "2e", 0, 0.1142, 0.25], ["Mg", "2e", 0, 0.631, 0.25], ["Mg", "2f", 0.5, 0.8748, 0.25], ["Pu", "2f", 0.5, 0.3636, 0.25], ["N", "4g", 0.2535, 0.13, 0.0168], ["N", "4g", 0.2662, 0.3912, 0.5112]], "relaxed_in": "r²SCAN", "starting_structure": "a calculated one from the Alexandria database"}, "values": {"magnetic_order": "antiferromagnetic", "kind_of_order_is_decided_in_this_method": true, "net_moment_μB_per_formula_unit": 0.0, "site_moments_μB": {"Pu": [2.23, -2.23], "N1": [0.12, -0.12], "N2": [0.15, -0.15]}, "with_spin_orbit": {"sizes_of_spin_moments_μB": {"Pu": 2.0}}, "without_it_on_the_same_k_points": {"sizes_of_spin_moments_μB": {"Pu": 2.23}}}, "ground_state": {"method": "r²SCAN", "program": "dft", "energy_above_hull_meV_per_atom": 43}, "notes_on_the_results": {"notes": ["By their coarse meshes of k-points, the list's energies can be several meV off.", "The crystal lies 43 meV per atom above another structure of this formula, one built by analogy with a form of Ca₃UN₄, in space group I4/mmm.", "Spins are parallel out to 3.31 Å, and opposed in all of the Pu–Pu pairs at 5.36 Å and in none at 5.44 Å. The spins form (010) layers 1.7 to 4.5 Å apart, two up and two down.", "This is the lowest state found from 13 collinear starts. The list's distances and energies, per Pu, are from rougher runs with fewer k-points, on the structure relaxed from parallel spins. With the full k-points, and relaxed only where that promised a gain, this state lies 4.1 meV per Pu below parallel spins. Relaxing this order promised next to no gain, so its structure is the one to which the parallel start relaxed. The list leaves out further states, from +35 up.", "The ground state's band edges weren't searched for again with spin–orbit coupling, so its gap with that may be too wide."]}}